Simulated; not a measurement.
{"formula": "Ca4Mg3Cu", "space_group": "P4/mmm", "property": "relaxed structure and formation energy", "method": {"name": "r²SCAN", "program": "dft", "known_error": "On alloys and other crystals with few anions or none in our tests, it missed measured formation enthalpies by 0.05 eV per atom and volumes by 1.5% on average. Its competing phases and elements may have used any of our builds. Put on one zero, their energies agreed within 0.13 meV per atom in nine of ten, but about one magnetic run in fifty ended in another state."}, "notes": ["A learned potential took the relaxation's first steps, and DFT finished it. No distortion of lower symmetry was looked for, except any that an order of spins or orbitals brings, so the crystal may be unstable against one.", "The hull is built from a list of measured and predicted phases of these elements, in the same method. Most of those were relaxed by a learned potential and then loosely by DFT, which in a few left the potential's cell as it was.", "In our tests the cohesive energies of 22 transition metals missed by 0.4 eV per atom on average, and a compound carries its elements' errors in proportion.", "The states at the Fermi level are averaged over about 0.1 eV.", "A label such as Ca1 counts that element's sites, in the structure's order.", "The formation energy is relative to fcc Ca, hcp Mg and fcc Cu.", "Our list of phases has no other structure of this formula, so none was compared."], "structure": {"cell": {"a": 3.707, "c": 16.775}, "sites": [["Ca", "2g", 0, 0, 0.1323], ["Ca", "2g", 0, 0, 0.3992], ["Mg", "1c", 0.5, 0.5, 0], ["Mg", "2h", 0.5, 0.5, 0.2643], ["Cu", "1d", 0.5, 0.5, 0.5]], "relaxed_in": "r²SCAN", "before_relaxation": {"source": "a calculated one from the Alexandria database", "space_group": "P4/mmm", "cell": {"a": 3.686, "c": 17.038}, "sites": [["Ca", "2g", 0, 0, 0.1318], ["Ca", "2g", 0, 0, 0.3983], ["Mg", "1c", 0.5, 0.5, 0], ["Mg", "2h", 0.5, 0.5, 0.2638], ["Cu", "1d", 0.5, 0.5, 0.5]]}}, "values": {"formation_energy_eV_per_atom": -0.04, "energy_above_hull_meV_per_atom": 66, "cohesive_energy_eV_per_atom": 2.21, "band_gap_eV": 0.0, "states_at_fermi_level_per_eV_per_atom": 0.78, "unenhanced_sommerfeld_coefficient_mJ_per_K2_per_mol_of_atoms": 1.85, "density_g_per_cm3": 2.14, "volume_Å3_per_atom": 28.82, "magnetic_order": "none", "dimensions_of_bonding": 3, "is_polar": false, "nearest_neighbours_Å": {"Ca–Cu": 3.12, "Ca–Mg": 3.43}, "neighbours": {"Ca1": "8 Mg at 3.43 Å and 4 Ca at 3.71 Å [cuboctahedron]", "Ca2": "4 Cu at 3.12 Å, 5 Ca (1 at 3.38 and 4 at 3.71 Å) and 4 Mg at 3.46 Å", "Mg1": "8 Ca at 3.43 Å and 4 Mg at 3.71 Å [cuboctahedron]", "Mg2": "8 Ca (4 at 3.43 and 4 at 3.46 Å) and 4 Mg at 3.71 Å", "Cu": "8 Ca at 3.12 Å [cube]"}, "shortest_distances_of_other_pairs_Å": {"Cu–Cu": 3.71, "Mg–Cu": 3.95}, "lowest_mixture_of_other_formulas": [{"formula": "CaMg2", "space_group": "P6_3/mmc", "share_of_atoms": 0.562, "formation_energy_eV_per_atom": -0.131, "structure_is_from": "the Materials Project"}, {"formula": "Ca2Cu", "space_group": "Pnma", "share_of_atoms": 0.375, "formation_energy_eV_per_atom": -0.084, "structure_is_from": "the Materials Project"}, {"formula": "Ca", "share_of_atoms": 0.062}], "energy_above_that_mixture_meV_per_atom": 66}, "notes_on_the_results": {"notes": ["No lower state came from starting with parallel or opposed spins."]}, "run_times": {"relaxation_and_ground_state": ["The learned potential PET-MAD, first guess at the structure, which DFT may not use (8 atoms): 18 s on 4 vCPUs (AMD EPYC).", "r²SCAN single point, 11 runs: from 8 s (8 atoms, 162 k-points, light settings) to 24 s (16 atoms, 81 k-points, spin-polarised, light settings) on 4 vCPUs (AMD EPYC), summing to 2.6 min.", "r²SCAN single point, 2 runs (16 atoms, 98 k-points, spin-polarised, light settings): 12 to 17 s each on 16 vCPUs (AMD EPYC).", "r²SCAN relaxation (8 atoms, 196 k-points, 6 steps): 14 s on 4 vCPUs (AMD EPYC).", "r²SCAN relaxation (8 atoms, 392 k-points, 6 steps): 12 s on 16 vCPUs (AMD EPYC).", "r²SCAN single point with band energies (8 atoms, 256 k-points, bands at 124 k-points): 9 s on 16 vCPUs (AMD EPYC).", "Together these used 26 vCPU-minutes."]}}